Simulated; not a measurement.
{"formula": "La6Au2PN", "space_group": "P2_1/c", "property": "Bader charges", "method": {"name": "r²SCAN+rVV10, with Bader's analysis of the density", "program": "our DFT code", "known_error": "In our tests on over 100 crystals, our DFT code's and VASP's mean charges of an element differed by 0.01 e in the median, and by about 0.3 e at most, in perchlorates, where our DFT code's match a calculation with all the electrons."}, "notes": ["A Bader charge is not an oxidation state: in a salt it's usually smaller, and in an alloy it also counts how the atoms share the space.", "Our own script averages the atoms' charges, and gives any maximum of the density on a bond between two like atoms of a non-metal or metalloid to those atoms.", "Electrons between the atoms, as in an electride, count as an atom's unless the density has a maximum there.", "The values leave out spin–orbit coupling."], "structure": {"cell": {"a": 7.02, "b": 7.584, "c": 12.605, "beta": 123.34}, "sites": [["La", "4e", 0.1378, 0.038, 0.2615], ["La", "4e", 0.2595, 0.6764, 0.0575], ["La", "4e", 0.394, 0.2073, 0.0625], ["Au", "4e", 0.2986, 0.0878, 0.7551], ["P", "2a", 0, 0, 0], ["N", "2d", 0.5, 0, 0.5]], "relaxed_in": "r²SCAN+rVV10", "starting_structure": "a calculated one from the Alexandria database"}, "values": {"mean_charges_e": {"La": 1.3, "Au": -2.08, "P": -1.82, "N": -1.84}, "mean_basin_volumes_Å3": {"La": 26.2, "Au": 39.0, "P": 29.3, "N": 16.0}}, "ground_state": {"method": "r²SCAN+rVV10", "program": "our DFT code", "energy_above_hull_meV_per_atom": 56, "magnetic_order": "none"}, "run_times": {"this_property": ["Our DFT code, r²SCAN+rVV10 single point with Bader charges (20 atoms, 168 k-points): 52 s on 16 vCPUs (Intel Xeon)."]}}